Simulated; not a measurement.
{"series": "On β-ZrF₄(100) with one added ZrF₄ unit, one Zr atom takes one NH₂ after another", "what_changes": "their number", "about": "These values are gathered from the members' own records, and the series may have further members that aren't given here. A pair of members is compared in the methods that have both. The methods disagree on it if two put it in opposite orders, each by more than any stated margin, and it's otherwise too close to tell if one is within that margin. Signs are counted likewise. A percentage is null where the mean size is within the margin. Agreement between methods doesn't show that they're right.", "quantities": [{"quantity": "the energy to take up the last ligand from its acid, in eV", "methods_and_checks": ["A model of a step in thermal atomic layer etching. Materials and reagents are varied systematically, so this pair needn't be a known or workable etch. Each value is the energy of its equation's right side less the left, so a large positive one is a very unfavourable step. What isn't in square brackets is a gas. Each gas is the one written molecule, though some would condense or form dimers, as those of Al and Ga do strongly. Plane-wave PAW DFT, with no zero-point terms. Learned potentials proposed the structures, r²SCAN+rVV10 converged them, and any other method is a single point on those. RPBE has no dispersion term, so can put a state that dispersion binds, as it does a large adsorbed molecule, far too high. This sort missed our check against the temperatures at which chlorosilanes and TiCl₄ begin to etch fluoride powders, which tests only an order. Over 17 cases, the energy of an atom's whole removal from one flat face in r²SCAN+rVV10 put 28 of 38 like pairs (74%) in the measured order, where the mark was 75% and chance gives 50%. Those cases rest on seven slabs, and no other ligand or sort of surface was tested. With two or more ligands on the atom, one search alone can miss a far lower form. "], "members": [{"member": "1", "note": "[surface] + NH₃ → [Zr with 1 NH₂] + HF. It starts from a rebuilt surface, 0.06 eV below the prepared one in r²SCAN+rVV10, in which the Zr atom has 6 F as neighbours. HSE06-D3(BJ), rev-vdW-DF2 and above all RPBE put the prepared surface below the rebuilt one, which shifts their values wherever only one side is rebuilt.", "r²SCAN+rVV10": 0.67, "RPBE": 0.04, "ωB97M-V": 0.64}, {"member": "2", "note": "[Zr with 1 NH₂] + NH₃ → [Zr with 2 NH₂] + HF. It starts from a rebuilt surface, 0.06 eV below the prepared one in r²SCAN+rVV10, in which the Zr atom has 6 F as neighbours. HSE06-D3(BJ), rev-vdW-DF2 and above all RPBE put the prepared surface below the rebuilt one, which shifts their values wherever only one side is rebuilt. By a learned potential, the surface with 2 NH₂ on its Zr atom and 2 F fewer is metastable by about 1.3 eV.", "r²SCAN+rVV10": 0.85, "HSE06-D3(BJ)": 0.73, "rev-vdW-DF2": 0.8, "RPBE": 0.91, "ωB97M-V": 0.81}, {"member": "3", "note": "[Zr with 2 NH₂] + NH₃ → [Zr with 3 NH₂] + HF. It starts from a rebuilt surface, 0.06 eV below the prepared one in r²SCAN+rVV10, in which the Zr atom has 6 F as neighbours. HSE06-D3(BJ), rev-vdW-DF2 and above all RPBE put the prepared surface below the rebuilt one, which shifts their values wherever only one side is rebuilt. With 3 NH₂, the Zr atom has moved 2.9 Å from its place in the rebuilt surface. By a learned potential, the surface with 2 NH₂ on its Zr atom and 2 F fewer is metastable by about 1.3 eV.", "r²SCAN+rVV10": 0.87, "HSE06-D3(BJ)": 0.86, "rev-vdW-DF2": 0.85, "ωB97M-V": 0.85}, {"member": "4", "note": "[Zr with 3 NH₂] + NH₃ → [Zr with 4 NH₂] + HF. It starts from a rebuilt surface, 0.06 eV below the prepared one in r²SCAN+rVV10, in which the Zr atom has 6 F as neighbours. HSE06-D3(BJ), rev-vdW-DF2 and above all RPBE put the prepared surface below the rebuilt one, which shifts their values wherever only one side is rebuilt. With 3 NH₂, the Zr atom has moved 2.9 Å from its place in the rebuilt surface. With 4 NH₂, the Zr atom has moved 2.9 Å from its place in the rebuilt surface. By a learned potential, the surface with 3 NH₂ on its Zr atom and 3 F fewer is metastable by about 1.2 eV.", "r²SCAN+rVV10": 0.77, "HSE06-D3(BJ)": 0.62, "rev-vdW-DF2": 0.71, "ωB97M-V": 0.71}]}, {"quantity": "the energy for the atom to leave with its ligands, in eV", "methods_and_checks": ["A model of a step in thermal atomic layer etching. Materials and reagents are varied systematically, so this pair needn't be a known or workable etch. Each value is the energy of its equation's right side less the left, so a large positive one is a very unfavourable step. What isn't in square brackets is a gas. Each gas is the one written molecule, though some would condense or form dimers, as those of Al and Ga do strongly. Plane-wave PAW DFT, with no zero-point terms. Learned potentials proposed the structures, r²SCAN+rVV10 converged them, and any other method is a single point on those. RPBE has no dispersion term, so can put a state that dispersion binds, as it does a large adsorbed molecule, far too high. This sort missed our check against the temperatures at which chlorosilanes and TiCl₄ begin to etch fluoride powders, which tests only an order. Over 17 cases, the energy of an atom's whole removal from one flat face in r²SCAN+rVV10 put 28 of 38 like pairs (74%) in the measured order, where the mark was 75% and chance gives 50%. Those cases rest on seven slabs, and no other ligand or sort of surface was tested. With two or more ligands on the atom, one search alone can miss a far lower form. "], "members": [{"member": "1", "note": "[Zr with 1 NH₂] → [vacancy] + ZrF₃(NH₂). It starts from a rebuilt surface, 0.06 eV below the prepared one in r²SCAN+rVV10, in which the Zr atom has 6 F as neighbours. HSE06-D3(BJ), rev-vdW-DF2 and above all RPBE put the prepared surface below the rebuilt one, which shifts their values wherever only one side is rebuilt.", "r²SCAN+rVV10": 2.69, "HSE06-D3(BJ)": 2.35, "rev-vdW-DF2": 2.0, "RPBE": 0.35, "ωB97M-V": 2.7}, {"member": "2", "note": "[Zr with 2 NH₂] → [vacancy] + ZrF₂(NH₂)₂. It starts from a rebuilt surface, 0.06 eV below the prepared one in r²SCAN+rVV10, in which the Zr atom has 6 F as neighbours. HSE06-D3(BJ), rev-vdW-DF2 and above all RPBE put the prepared surface below the rebuilt one, which shifts their values wherever only one side is rebuilt. By a learned potential, the surface with 2 NH₂ on its Zr atom and 2 F fewer is metastable by about 1.3 eV.", "r²SCAN+rVV10": 3.13, "HSE06-D3(BJ)": 2.83, "rev-vdW-DF2": 2.45, "RPBE": 0.72, "ωB97M-V": 3.14}, {"member": "3", "note": "[Zr with 3 NH₂] → [vacancy] + ZrF(NH₂)₃. It starts from a rebuilt surface, 0.06 eV below the prepared one in r²SCAN+rVV10, in which the Zr atom has 6 F as neighbours. HSE06-D3(BJ), rev-vdW-DF2 and above all RPBE put the prepared surface below the rebuilt one, which shifts their values wherever only one side is rebuilt. With 3 NH₂, the Zr atom has moved 2.9 Å from its place in the rebuilt surface. By a learned potential, the surface with 3 NH₂ on its Zr atom and 3 F fewer is metastable by about 1.2 eV.", "r²SCAN+rVV10": 3.59, "HSE06-D3(BJ)": 3.22, "rev-vdW-DF2": 2.87, "ωB97M-V": 3.57}, {"member": "4", "note": "[Zr with 4 NH₂] → [vacancy] + Zr(NH₂)₄. It starts from a rebuilt surface, 0.06 eV below the prepared one in r²SCAN+rVV10, in which the Zr atom has 6 F as neighbours. HSE06-D3(BJ), rev-vdW-DF2 and above all RPBE put the prepared surface below the rebuilt one, which shifts their values wherever only one side is rebuilt. With 4 NH₂, the Zr atom has moved 2.9 Å from its place in the rebuilt surface. By a learned potential, the surface with 4 NH₂ on its Zr atom and 4 F fewer is metastable by about 0.6 eV.", "r²SCAN+rVV10": 4.24, "HSE06-D3(BJ)": 3.93, "rev-vdW-DF2": 3.54, "RPBE": 1.06, "ωB97M-V": 4.22}]}, {"quantity": "the energy of the whole removal from this site, in eV", "methods_and_checks": ["A model of a step in thermal atomic layer etching. Materials and reagents are varied systematically, so this pair needn't be a known or workable etch. Each value is the energy of its equation's right side less the left, so a large positive one is a very unfavourable step. What isn't in square brackets is a gas. Each gas is the one written molecule, though some would condense or form dimers, as those of Al and Ga do strongly. Plane-wave PAW DFT, with no zero-point terms. Learned potentials proposed the structures, r²SCAN+rVV10 converged them, and any other method is a single point on those. RPBE has no dispersion term, so can put a state that dispersion binds, as it does a large adsorbed molecule, far too high. This sort missed our check against the temperatures at which chlorosilanes and TiCl₄ begin to etch fluoride powders, which tests only an order. Over 17 cases, the energy of an atom's whole removal from one flat face in r²SCAN+rVV10 put 28 of 38 like pairs (74%) in the measured order, where the mark was 75% and chance gives 50%. Those cases rest on seven slabs, and no other ligand or sort of surface was tested. With two or more ligands on the atom, one search alone can miss a far lower form. "], "members": [{"member": "1", "note": "[surface] + NH₃ → [vacancy] + ZrF₃(NH₂) + HF. It starts from a rebuilt surface, 0.06 eV below the prepared one in r²SCAN+rVV10, in which the Zr atom has 6 F as neighbours. HSE06-D3(BJ), rev-vdW-DF2 and above all RPBE put the prepared surface below the rebuilt one, which shifts their values wherever only one side is rebuilt.", "r²SCAN+rVV10": 3.36, "HSE06-D3(BJ)": 2.72, "rev-vdW-DF2": 2.43, "ωB97M-V": 3.34}, {"member": "2", "note": "[surface] + 2 NH₃ → [vacancy] + ZrF₂(NH₂)₂ + 2 HF. It starts from a rebuilt surface, 0.06 eV below the prepared one in r²SCAN+rVV10, in which the Zr atom has 6 F as neighbours. HSE06-D3(BJ), rev-vdW-DF2 and above all RPBE put the prepared surface below the rebuilt one, which shifts their values wherever only one side is rebuilt.", "r²SCAN+rVV10": 4.65, "HSE06-D3(BJ)": 3.93, "rev-vdW-DF2": 3.68, "ωB97M-V": 4.59}, {"member": "3", "note": "[surface] + 3 NH₃ → [vacancy] + ZrF(NH₂)₃ + 3 HF. It starts from a rebuilt surface, 0.06 eV below the prepared one in r²SCAN+rVV10, in which the Zr atom has 6 F as neighbours. HSE06-D3(BJ), rev-vdW-DF2 and above all RPBE put the prepared surface below the rebuilt one, which shifts their values wherever only one side is rebuilt.", "r²SCAN+rVV10": 5.98, "HSE06-D3(BJ)": 5.17, "rev-vdW-DF2": 4.96, "ωB97M-V": 5.86}, {"member": "4", "note": "[surface] + 4 NH₃ → [vacancy] + Zr(NH₂)₄ + 4 HF. It starts from a rebuilt surface, 0.06 eV below the prepared one in r²SCAN+rVV10, in which the Zr atom has 6 F as neighbours. HSE06-D3(BJ), rev-vdW-DF2 and above all RPBE put the prepared surface below the rebuilt one, which shifts their values wherever only one side is rebuilt.", "r²SCAN+rVV10": 7.39, "HSE06-D3(BJ)": 6.51, "rev-vdW-DF2": 6.34, "ωB97M-V": 7.23}]}, {"quantity": "the energy of the whole removal from the bulk crystal, in eV", "methods_and_checks": ["A model of a step in thermal atomic layer etching. Materials and reagents are varied systematically, so this pair needn't be a known or workable etch. Each value is the energy of its equation's right side less the left, so a large positive one is a very unfavourable step. What isn't in square brackets is a gas. Each gas is the one written molecule, though some would condense or form dimers, as those of Al and Ga do strongly. Plane-wave PAW DFT, with no zero-point terms. Learned potentials proposed the structures, r²SCAN+rVV10 converged them, and any other method is a single point on those. RPBE has no dispersion term, so can put a state that dispersion binds, as it does a large adsorbed molecule, far too high. This sort missed our check against the temperatures at which chlorosilanes and TiCl₄ begin to etch fluoride powders, which tests only an order. Over 17 cases, the energy of an atom's whole removal from one flat face in r²SCAN+rVV10 put 28 of 38 like pairs (74%) in the measured order, where the mark was 75% and chance gives 50%. Those cases rest on seven slabs, and no other ligand or sort of surface was tested. With two or more ligands on the atom, one search alone can miss a far lower form. "], "members": [{"member": "1", "note": "[Zr's share of the crystal] + NH₃ → ZrF₃(NH₂) + HF.", "r²SCAN+rVV10": 3.85, "HSE06-D3(BJ)": 3.46, "rev-vdW-DF2": 3.11, "RPBE": 1.63, "ωB97M-V": 3.84}, {"member": "2", "note": "[Zr's share of the crystal] + 2 NH₃ → ZrF₂(NH₂)₂ + 2 HF.", "r²SCAN+rVV10": 5.15, "HSE06-D3(BJ)": 4.68, "rev-vdW-DF2": 4.36, "RPBE": 2.92, "ωB97M-V": 5.09}, {"member": "3", "note": "[Zr's share of the crystal] + 3 NH₃ → ZrF(NH₂)₃ + 3 HF.", "r²SCAN+rVV10": 6.47, "HSE06-D3(BJ)": 5.92, "rev-vdW-DF2": 5.64, "RPBE": 4.24, "ωB97M-V": 6.37}, {"member": "4", "note": "[Zr's share of the crystal] + 4 NH₃ → Zr(NH₂)₄ + 4 HF.", "r²SCAN+rVV10": 7.89, "HSE06-D3(BJ)": 7.26, "rev-vdW-DF2": 7.01, "RPBE": 5.66, "ωB97M-V": 7.73}], "agreement": {"margin": 0.03, "all methods but RPBE": {"on_each_member's_sign": {"agree": 4, "disagree": 0}, "on_each_pair's_order": {"agree": 6, "disagree": 0}}, "all methods": {"on_each_member's_sign": {"agree": 4, "disagree": 0}, "on_each_pair's_order": {"agree": 6, "disagree": 0}}, "HSE06-D3(BJ) against r²SCAN+rVV10": {"on_each_member's_sign": {"agree": 4, "disagree": 0}, "on_each_pair's_order": {"agree": 6, "disagree": 0}, "mean_difference": -0.51, "mean_absolute_difference_as_percent_of_the_mean_size": 8.7, "mean_absolute_difference_in_changes_between_members_as_percent_of_their_mean_size": 6.0}, "rev-vdW-DF2 against r²SCAN+rVV10": {"on_each_member's_sign": {"agree": 4, "disagree": 0}, "on_each_pair's_order": {"agree": 6, "disagree": 0}, "mean_difference": -0.81, "mean_absolute_difference_as_percent_of_the_mean_size": 13.9, "mean_absolute_difference_in_changes_between_members_as_percent_of_their_mean_size": 3.4}, "ωB97M-V against r²SCAN+rVV10": {"on_each_member's_sign": {"agree": 4, "disagree": 0}, "on_each_pair's_order": {"agree": 6, "disagree": 0}, "mean_difference": -0.0825, "mean_absolute_difference_as_percent_of_the_mean_size": 1.4, "mean_absolute_difference_in_changes_between_members_as_percent_of_their_mean_size": 3.6}, "RPBE against r²SCAN+rVV10": {"on_each_member's_sign": {"agree": 4, "disagree": 0}, "on_each_pair's_order": {"agree": 6, "disagree": 0}, "mean_difference": -2.23, "mean_absolute_difference_as_percent_of_the_mean_size": 38.1, "mean_absolute_difference_in_changes_between_members_as_percent_of_their_mean_size": 0.2}}}]}